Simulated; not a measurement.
{"formula": "K4CdPu3O12", "space_group": "Im-3m", "property": "magnetic ground state among collinear orders", "method": {"name": "r²SCAN+U (U = 1 eV on Pu)", "program": "dft", "known_error": "Our tests don't give its error for the magnetic order of a compound of Np or Pu, and it can choose the wrong order, or give one to a crystal that really has none."}, "notes": ["The moments are spins alone, and a site's is that within a sphere whose radius is about 0.4 of its atom's shortest bond.", "A label such as O1 counts that element's sites, in the structure's order.", "The values with spin–orbit coupling rest on a further run, with no atom moved and the spins started along c. All the others leave it out. A small change in an actinide's spin doesn't show that the coupling matters little.", "The moments on plutonium are the spins alone, without the orbital moment, which opposes the spin and is usually as large or larger. The real moments on plutonium, and their order, may be quite different, or they may vanish."], "caution": "Some of these results are doubtful; see the notes after them.", "values": {"magnetic_order": "ferromagnetic", "kind_of_order_is_decided_in_this_method": false, "net_moment_μB_per_formula_unit": 6.0, "magnetisation_T": 0.23, "site_moments_μB": {"Pu": 1.99, "O1": -0.09, "O2": -0.13}, "with_spin_orbit": {"sizes_of_spin_moments_μB": {"Pu": 1.81}, "net_spin_moment_μB_per_formula_unit": 5.66}, "without_it_on_the_same_k_points": {"sizes_of_spin_moments_μB": {"Pu": 1.99}, "net_spin_moment_μB_per_formula_unit": 6.0}, "list_of_orders": [{"order": "parallel spins", "energy_meV_per_magnetic_atom": 0}, {"order": "spins opposed in 1/3 of the Pu–Pu pairs at 4.24 Å and 2/3 at 6.00 Å", "energy_meV_per_magnetic_atom": 0.2}, {"order": "spins opposed in 1/3 of the Pu–Pu pairs at 4.24 Å and half at 6.00 Å", "energy_meV_per_magnetic_atom": 2.1}, {"order": "spins opposed in half of the Pu–Pu pairs at 4.24 Å and half at 6.00 Å", "energy_meV_per_magnetic_atom": 5.4}, {"order": "spins opposed in all of the Pu–Pu pairs at 4.24 Å and none at 6.00 Å", "energy_meV_per_magnetic_atom": 16.8}]}, "structure": {"cell": {"a": 8.481}, "sites": [["K", "8c", 0.25, 0.25, 0.25], ["Cd", "2a", 0, 0, 0], ["Pu", "6b", 0, 0.5, 0.5], ["O", "12d", 0.25, 0, 0.5], ["O", "12e", 0.2728, 0, 0]], "relaxed_in": "r²SCAN+U (U = 1 eV on Pu)", "starting_structure": "a calculated one from the Alexandria database"}, "ground_state": {"method": "r²SCAN+U", "program": "dft", "energy_above_hull_meV_per_atom": 20}, "notes_on_the_results": {"notes": ["By their coarse meshes of k-points, the list's energies can be several meV off.", "The magnetic order is undecided, since the lowest states are too close to rank with confidence. One of them has opposed spins and no net moment, and the values are for another. The pairs that O bridges at over 140° are Pu–O–Pu at 4.24 Å (180°).", "No state is clearly lower than this one, of those found from nine collinear starts. The list's distances and energies, per Pu, are from rougher runs with fewer k-points, on the structure relaxed from parallel spins. With the two compared states relaxed and with the full k-points, the best other state lies 0.1 meV per Pu lower. That is so slight that parallel spins are shown by convention. The gap depends on the order: in r²SCAN+U and on the same k-points, another state, with opposed spins and no net moment, has a gap that is 0.24 eV wider. In the rougher runs, an opposed order at +2.1 meV per Pu has a gap in r²SCAN+U that is 0.29 eV wider than parallel spins'. The list leaves out further states, from +6.1 up.", "An order of the f orbitals shifts atoms by up to 0.07 Å, which is averaged out in the structure that is given. Before that averaging, Pu has 6 O (2 at 1.93, 2 at 2.10 and 2 at 2.15 Å).", "The electrons with a U may settle in several states, and this is the lowest that a search found in this cell. The orbitals with a U have less symmetry than the starting structure, and the atoms were free to follow."]}}